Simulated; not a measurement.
{"formula": "C11H18N6", "space_group": "P-1", "property": "band gap", "method": {"name": "HSE06, without phonons or spin–orbit coupling, but for the values that name the coupling", "program": "dft", "known_error": "In our tests on crystals of molecules or rare-gas atoms, HSE06's gap was 2 to 4.6 eV narrower than our G₀W₀'s and 3.8 narrower than one measured band gap, though 0.3 above one edge of absorption."}, "notes": ["HSE06's band edges were sought on its k-mesh, at points where the ground state's bands lie at or near their edges, and where its own levels pointed to a narrower gap. So a place that symmetry doesn't fix is usually taken from those bands, and is only rough.", "Coordinates of k are in the reciprocal axes of the conventional cell."], "structure": {"cell": {"a": 5.413, "b": 10.201, "c": 10.313, "alpha": 75.79, "beta": 82.88, "gamma": 84.04}, "sites": [["C", "2i", 0.0213, 0.3648, 0.1665], ["C", "2i", 0.0646, 0.8517, 0.8036], ["C", "2i", 0.1361, 0.0806, 0.8211], ["C", "2i", 0.1495, 0.2679, 0.2839], ["C", "2i", 0.2808, 0.7137, 0.9709], ["C", "2i", 0.291, 0.598, 0.3887], ["C", "2i", 0.3539, 0.8599, 0.9478], ["C", "2i", 0.3646, 0.8192, 0.4598], ["C", "2i", 0.4244, 0.0887, 0.6053], ["C", "2i", 0.4143, 0.2612, 0.7144], ["C", "2i", 0.4645, 0.5443, 0.2788], ["H", "2i", 0.0397, 0.8931, 0.2257], ["H", "2i", 0.0588, 0.5389, 0.8127], ["H", "2i", 0.0658, 0.2869, 0.3811], ["H", "2i", 0.1259, 0.1264, 0.907], ["H", "2i", 0.1499, 0.3849, 0.0734], ["H", "2i", 0.113, 0.6462, 0.3514], ["H", "2i", 0.142, 0.6881, 0.0589], ["H", "2i", 0.1859, 0.8675, 0.4249], ["H", "2i", 0.2521, 0.5193, 0.48], ["H", "2i", 0.27, 0.1029, 0.5421], ["H", "2i", 0.3491, 0.2804, 0.2764], ["H", "2i", 0.3474, 0.8929, 0.0413], ["H", "2i", 0.3603, 0.512, 0.2097], ["H", "2i", 0.3474, 0.7967, 0.5693], ["H", "2i", 0.4418, 0.6402, 0.9843], ["H", "2i", 0.4157, 0.5439, 0.6748], ["H", "2i", 0.4943, 0.9824, 0.6291], ["H", "2i", 0.4597, 0.1271, 0.1069], ["N", "2i", 0.1091, 0.1291, 0.2753], ["N", "2i", 0.1602, 0.9361, 0.8652], ["N", "2i", 0.1699, 0.7207, 0.8472], ["N", "2i", 0.346, 0.1334, 0.7294], ["N", "2i", 0.3845, 0.3423, 0.7942], ["N", "2i", 0.4458, 0.6989, 0.4086]], "relaxed_in": "r²SCAN+rVV10", "starting_structure": "a measured one from the Crystallography Open Database"}, "values": {"band_gap_eV": 5.85, "gap_type": "indirect", "valence_top_at": "zone-boundary point k = (0, 0.5, 0)", "conduction_bottom_at": "near k = (0.28, −0.17, 0.5)", "least_direct_gap_eV": 5.91, "least_direct_gap_at": "zone-boundary point k = (0, 0.5, 0.5)", "band_gap_with_spin_orbit_eV": 5.85}, "ground_state": {"method": "r²SCAN+rVV10", "program": "dft", "energy_above_hull_meV_per_atom": 191, "band_gap_eV": 4.83, "magnetic_order": "none"}, "notes_on_the_results": {"notes": ["Spin–orbit coupling doesn't change the gap in r²SCAN on this structure, and so is taken not to change HSE06's.", "The remaining notes are on the crystal's structure and ground state.", "Its volume ends 6% smaller than in the measured structure from which it began. The calculation leaves out thermal and zero-point expansion."]}, "run_times": {"this_property": ["HSE06 single point with band energies (70 atoms, 12 k-points, bands at 5 k-points): 21 s on 16 vCPUs (AMD EPYC).", "r²SCAN single point, 2 runs (70 atoms): 5 s (20 k-points) and 13 s (80 k-points) on 16 vCPUs (AMD EPYC).", "r²SCAN single point with band energies, 2 runs (70 atoms, 20 k-points): 8 s (bands at 31 k-points) and 10 s (bands at 53 k-points) on 16 vCPUs (AMD EPYC).", "r²SCAN+SOC single point with band energies (70 atoms, 20 k-points, with a search for the band edges over many further k-points): 19 s on 16 vCPUs (AMD EPYC).", "Together these used 20 vCPU-minutes.", "Of these, the runs added for a study of the band edges with spin–orbit coupling (methods run: r²SCAN, r²SCAN+SOC) used 15 vCPU-minutes.", "A calculation may also rest on runs that weren't added for it."]}}